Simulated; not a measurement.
{"step": "Mo((CH3)3CN)2* → Mo((CH3)3CN)* + (CH3)3CN*", "face": "hexagonal MoSi₂(10-11)", "about": "Part of a network of reactions for the thermal atomic layer deposition of MoSi2 on itself. The slab was cut from the crystal at rev-vdW-DF2's lattice (a = 4.612, c = 6.600 Å), and is 6.8 Å thick, with its lowest 45% of atoms held and Si outermost. In rev-vdW-DF2 it had the lowest surface energy, by only 0.7%, of 24 endings of 6 low-index faces that aren't polar, each in its smallest cell, at chemical potentials midway between those of the film's equilibria with its two neighbouring solids. In rev-vdW-DF2's tests of this slab with Cl, CO and an adatom, a finer k-mesh than the energies' moved an energy of adsorption by up to 0.02 eV (1.5%), a wider cell (where the site was the same) by 0.02 eV (1.3%), and more held layers by 0.03 eV (2.0%), where the percentages are of those energies' mean size. The solid MoSi2 of a cycle's reactions is the usual form, against which this one's static energy is +0.028 eV an atom in rev-vdW-DF2. The film is taken to be this form of the crystal, though it may grow in another, or be amorphous.", "method": "Plane-wave PAW DFT in our DFT code. rev-vdW-DF2 made the structures and vibrations, from starts that learned potentials proposed, and r²SCAN+rVV10, optB88-vdW and RPBE are single points on those structures. optB88-vdW is close kin to rev-vdW-DF2, so their agreement shows little, and RPBE has no dispersion, so it binds large fragments too weakly. A star marks what is adsorbed. Each fragment is alone in its cell on a clean face, where a film that grows is crowded and rough. Energies are electronic, with no zero-point energy unless they say so. The slab is Mo30Si70, with its lowest 45 atoms held, in a cell of 1.78 nm² by 25 Å, with a dipole correction. Its k-mesh is 2×2 shifted for structures and 2×2 shifted for energies, which are extrapolated from a Gaussian smearing of 0.2 eV. Each energy had a search for lower electronic states. rev-vdW-DF2's also tested for a magnet, and the other methods have spin only where it found one. Wavenumbers are with the slab held still, so by the reduced mass the stretch of a bond to one of its atoms is too low, by up to about half where that atom is much the lighter. Reactants and products are each at their lowest found, and apart, from runs that aren't among those timed here. Atoms count as bonded within 1.22 times the sum of their covalent radii plus 0.1 Å, and hollows of different stacking aren't told apart.", "search": "The learned potential PET-MAD began 18 scans and 40 guesses with the bonds half made, and refined the lowest, which it also tried at 24 other places. Another learned potential climbed from 32 copies of the lowest tops. DFT tried 4 of the lowest paths, and a lower one may exist. Moves between sites and conformers are taken to be faster than the step. One calculator jumped between all these structures, which is the likely cause of any warning on its trajectory's energy.", "known_errors": ["Against 15 barriers of small molecules on Ru, Rh, Ir and NiAl, derived from measurements (three are those of functionals that match molecular beams, one of them RPBE), the mean absolute error was 0.41 eV (46% of the mean size) in rev-vdW-DF2, 0.50 (55%) in r²SCAN+rVV10, 0.35 (39%) in optB88-vdW and 0.16 (18%) in RPBE. On average rev-vdW-DF2 put the 7 from the gas 0.56 eV (77%) too low, the 5 splittings on the surface 0.29 eV (31%) too low and the 3 recombinations 0.28 eV (22%) too high. In rev-vdW-DF2, 29 differences between them of over 0.2 eV (0.87 on average) were 58% off, and 86% had the right sign. So rev-vdW-DF2 missed our pass mark (0.2 eV and 25%, with differences under 50% off and 85% right in sign). RPBE met it. Trends between faces are barely tested. No measured case had a halogen, a precursor or a large ligand, or was on Mo or a silicide.", "In all 26 whole reactions that were checked against tabulated enthalpies (of metal halides, carbonyls and RuO₄), all four methods put the way from the gaseous precursor to the film too far uphill, by a mean 1.6 to 1.9 eV a molecule (47% to 57% of the mean size). Their spread doesn't show this error, and how it's shared among the steps is unknown.", "A random 162 steps were searched again on PET-MAD alone, about three times as hard and from another seed. In rev-vdW-DF2 its top was over 0.1 eV lower (about 14% of a typical barrier) in 24, and that much higher in 11. Only 10 of the lower ones were converged saddles that lead to the products, and those were at most 0.5 eV lower.", "As a test of the program alone, VASP made r²SCAN+rVV10 single points on the same structures for 1099 steps of smaller fragments without spin. Its barriers differed from our DFT code's by a mean 0.004 eV (0.6% of their mean size), and by at most 0.03."], "outcome": "The top is a saddle that was converged on DFT's forces, with a negative curvature along its mode. DFT relaxations from its two sides gave the structures before and after it. Those could stop at 0.05 eV/Å, so either may be a shelf and no true minimum.", "top_above_the_reactants_eV": {"rev-vdW-DF2": 0.63, "r²SCAN+rVV10": 0.68, "optB88-vdW": 0.62, "RPBE": 0.38, "range": "0.30 eV, 52% of their mean size (0.06 eV without RPBE)"}, "reaction_energy_eV": {"rev-vdW-DF2": -0.44, "r²SCAN+rVV10": -0.44, "optB88-vdW": -0.44, "RPBE": -0.45, "range": "0.01 eV, 2% of their mean size (0.00 eV without RPBE)", "signs": "agree"}, "rates": {"about": "By transition-state theory, at kT/h over the highest in free energy of the top and the two sides, with no tunnelling, diffusion or count of equivalent paths. Where two fragments meet, a constant is per site, and is to be multiplied by both coverages. The adsorbate's atoms vibrate harmonically on a rigid slab, with imaginary modes and those under 50 cm⁻¹ raised to that, which understates the entropy of what is loosely bound.", "°C": [200, 300, 400], "forward": {"rev-vdW-DF2_zero_point_change_to_the_top_eV": -0.02, "rev-vdW-DF2_prefactor_over_the_top_at_300_°C_per_s": "1.2e+13", "log10_rate_constant_per_s": {"rev-vdW-DF2": [6.5, 7.7, 8.5], "r²SCAN+rVV10": [6.0, 7.3, 8.2], "optB88-vdW": [6.6, 7.8, 8.6], "RPBE": [9.2, 9.9, 10.4], "range": [3.2, 2.6, 2.2], "range_without_RPBE": [0.6, 0.5, 0.4]}}, "backward": {"rev-vdW-DF2_zero_point_change_to_the_top_eV": 0.0, "rev-vdW-DF2_prefactor_over_the_top_at_300_°C_per_s": "8.9e+12", "log10_rate_constant_per_s": {"rev-vdW-DF2": [1.5, 3.5, 5.0], "r²SCAN+rVV10": [1.1, 3.2, 4.6], "optB88-vdW": [1.6, 3.6, 5.0], "RPBE": [4.2, 5.7, 6.8], "range": [3.1, 2.5, 2.2], "range_without_RPBE": [0.5, 0.4, 0.4]}}}, "in_rev-vdW-DF2": {"apart": {"Mo((CH3)3CN)2*": "Mo to 1 Mo and 3 Si; N to 1 Mo and 1 Si; N to 1 Si", "Mo((CH3)3CN)*": "Mo to 2 Mo and 4 Si; N to 2 Si", "(CH3)3CN*": "N to 1 Mo and 2 Si"}, "along_the_path": {"before": {"eV_against_the_top_on_the_structures_mesh": -0.11, "parting_Mo1–N15_Å": 2.25, "bonded": "Mo to 1 Mo and 4 Si; N to 2 Si; N to 1 Si"}, "top": {"eV_against_the_top_on_the_structures_mesh": 0.0, "parting_Mo1–N15_Å": 2.64, "bonded": "Mo to 1 Mo and 4 Si; N to 2 Si; N to 1 Si"}, "after": {"eV_against_the_top_on_the_structures_mesh": -0.38, "parting_Mo1–N15_Å": 3.47, "bonded": "Mo to 1 Mo and 4 Si; N to 2 Si; N to 1 Si"}}, "at_the_top": {"bonds_to_the_slab_Å": {"Mo1–Si(s)": [2.37, 2.51, 2.57, 2.58], "Mo1–Mo(s)": [2.71], "N15–Si(s)": [1.75, 1.92], "N29–Si(s)": [1.75]}, "own_bonds_Å": {"C2–C6": 1.53, "C6–C7": 1.53, "C6–C11": 1.53, "Mo1–N15": 2.64, "C6–N15": 1.49, "C16–C20": 1.53, "C20–C21": 1.54, "C20–C25": 1.53, "Mo1–N29": 2.02, "C20–N29": 1.48}, "bader_charge_e": -1.9, "bader_charges_e": {"Mo1": 0.59, "C2": 0.02, "C6": 0.36, "C7": 0.0, "C11": 0.01, "N15": -1.73, "C16": 0.03, "C20": 0.35, "C21": 0.02, "C25": 0.01, "N29": -1.5}, "work_function_eV": {"clean": 5.08, "with_it": 4.19}, "d_band_centre_of_the_bonded_atoms_when_clean_eV": -0.27, "largest_move_of_a_slab_atom_Å": 0.33, "wavenumbers_cm-1": "92i 48 55 67 83 89 98 129 171 178 207 228 236 240 251 254 267 285 292 308 316 344 353 380 384 459 464 493 515 584 602 776 778 890 897 899 901 925 930 959 961 1005 1007 1009 1014 1156 1164 1191 1201 1208 1214 1329 1340 1341 1347 1370 1372 1406 1419 1422 1423 1425 1429 1442 1444 1444 1447 1456 1458 2809 2924 2928 2929 2936 2943 2967 2992 2995 2999 3001 3001 3005 3009 3010 3012 3020 3026", "structure_Å": "Mo1 0.00 0.00 0.78; C2 3.07 1.20 3.31; H3 3.20 1.05 4.39; H4 3.95 1.73 2.92; H5 2.19 1.84 3.14; C6 2.91 -0.15 2.60; C7 1.72 -0.93 3.17; H8 1.62 -1.92 2.69; H9 0.77 -0.36 3.04; H10 1.82 -1.09 4.25; C11 4.18 -0.98 2.74; H12 5.04 -0.46 2.30; H13 4.08 -1.95 2.22; H14 4.40 -1.18 3.80; N15 2.61 0.12 1.16; C16 -0.66 2.37 3.85; H17 0.11 1.61 4.04; H18 -0.17 3.26 3.41; H19 -1.12 2.66 4.81; C20 -1.74 1.83 2.89; C21 -2.36 0.54 3.46; H22 -2.84 0.74 4.43; H23 -3.12 0.15 2.77; H24 -1.59 -0.24 3.61; C25 -2.82 2.89 2.70; H26 -3.63 2.52 2.05; H27 -3.27 3.16 3.67; H28 -2.41 3.81 2.25; N29 -1.07 1.49 1.61; Mo(s) -1.35 -0.21 -1.56; Si(s) 0.90 1.11 -1.12; Si(s) 0.15 -2.24 -0.34; Si(s) 2.19 -0.92 -0.19; Si(s) -1.67 1.79 -0.02; Si(s) 3.60 1.32 0.03"}}, "notes": ["Whatever has over nine atoms other than H is in a wider cell than the rest. Each energy is taken against its own cell's clean slab."], "run_times": ["a search for a fragment's poses with the learned potential PET-MAD (129 atoms): 1,147 s on 16 vCPUs (AMD EPYC).", "a search for a step's saddles with the learned potential PET-MAD (129 atoms): 3,279 s on 16 vCPUs (Intel Xeon).", "rev-vdW-DF2 search for a saddle and its ends in our DFT code, with the learned potential PET-MAD choosing the steps, 2 runs (129 atoms): 854 to 2,855 s each on 16 vCPUs (AMD EPYC).", "rev-vdW-DF2 relaxation of a slab in our DFT code (100 atoms): 159 s on 16 vCPUs (Intel Xeon).", "rev-vdW-DF2 single point on a slab in our DFT code, with a search for lower electronic states, 3 runs (100 to 129 atoms): 22 to 178 s each on 16 vCPUs (AMD EPYC).", "r²SCAN+rVV10 single point on a slab in our DFT code, with a search for lower electronic states, 2 runs (100 to 129 atoms): 117 to 269 s each on 16 vCPUs (AMD EPYC).", "optB88-vdW single point on a slab in our DFT code, with a search for lower electronic states, 2 runs (100 to 129 atoms): 34 to 59 s each on 16 vCPUs (AMD EPYC, Intel Xeon).", "RPBE single point on a slab in our DFT code, with a search for lower electronic states, 2 runs (100 to 129 atoms): 27 to 84 s each on 16 vCPUs (AMD EPYC, Intel Xeon).", "searches for saddles and their ends with a learned potential, and not DFT (129 atoms): 34 s on one shared H100.", "rev-vdW-DF2 force constants of an adsorbate by finite differences in our DFT code, 5 runs (129 atoms): 826 to 2,216 s each on 16 vCPUs (AMD EPYC, Intel Xeon)."]}